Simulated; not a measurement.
{"film": "CoSi2", "face": "CoSi₂(111)", "precursor": "Co(tmeda)Cl2", "co_reactants": ["SiH3Cl"], "abbreviations": {"tmeda": "tetramethylethylenediamine, C6H16N2"}, "about": "A calculated cycle of thermal atomic layer deposition (ALD), in growth on one face of the film itself, so it says nothing of nucleation on another material. Its values are calculated, and use a measurement only where they say so. The precursor and the process may never have been tried, and volatility wasn't calculated. * marks an adsorbed species, (g) a gas and (s) a solid. Formulas show which atoms are joined, and no multiple bonds.", "caveat": "In rev-vdW-DF2's tests of this slab with Cl, CO and an adatom, a finer k-mesh than the energies' moved an energy of adsorption by up to 0.02 eV (1.6%), a wider cell (where the site was the same) by 0.01 eV (1.2%), and more held layers by 0.09 eV (7.5%), where the percentages are of those energies' mean size.", "series": ["Thermal ALD on CoSi₂(111) with SiH3Cl, in which the metal's precursor changes", "Thermal ALD on CoSi₂(111) from Co(tmeda)Cl2, in which the co-reactant changes", "Thermal ALD from Co(tmeda)Cl2 and SiH3Cl, in which the film or its face changes"], "conditions": "Co(tmeda)Cl2 at 10 Pa for 2 s, then SiH3Cl at 100 Pa for 10 s, each followed by 5 s in vacuum.", "method": {"slab": "The slab was cut from the crystal at rev-vdW-DF2's lattice (a = 5.349 Å), and is 10.7 Å thick, with its lowest 50% of atoms held and Si outermost. In rev-vdW-DF2 it had the lowest surface energy of 18 endings of 9 low-index faces that aren't polar, each in its smallest cell, at chemical potentials midway between those of the film's equilibria with its two neighbouring solids.", "dft": "Plane-wave PAW DFT in our DFT code. Each adsorbed fragment and each step was calculated alone on a slab about 11 to 14 Å wide. Learned potentials proposed poses and paths, and rev-vdW-DF2 gave the structures and the adsorbates' harmonic vibrations. r²SCAN+rVV10, optB88-vdW and RPBE are single points on those. optB88-vdW is close kin to rev-vdW-DF2, so their agreement shows little. RPBE has no dispersion, and can leave a molecule unbound on those structures, which acts as a false barrier to its landing, so its kinetics means little for bulky precursors.", "network": "The steps were listed by rule: the loss of each ligand, the scissions of small fragments, chosen transfers of H and of ligands, and the ways to volatile products. A step outside that list may be faster. A metal complex or silane that any of our cycles doses is taken only in the pose in which it lands, even where a step makes it on the face. Some have a form that is lower by 0.2 to about 2 eV, so such a step can be far too slow. A larger ligand breaks down only by the one or two routes that a rough search with the learned potential PET-MAD found easiest, and takes H in one order. That choice matters: for one Ru precursor, adding other cycles' carbon fragments cut the growth 7 to 600 times, and the precursor's own deposition thousands of times.", "rates": "Harmonic transition-state theory, on the adsorbates' own modes less a saddle's lowest, with those under 50 cm⁻¹ raised to that, and ideal gases with their full entropy. There's no tunnelling, and equivalent paths count once. Diffusion and a molecule's landing in its adsorbed state are assumed to have no barrier. An atom joins or leaves a solid, with no barrier, as a bare adatom. On a flat face a lone one usually lies well above the solid, so the last ligand may leave more easily at a real step or island. A metal atom can also do so with one of the face's O, as at a kink, and in a further run with one halogen. Either can give etching, which may or may not be real. Where DFT's layers of a compound film's own elements, or of Al or Zn, gather into islands, atoms also pass straight between those and the solids, which can speed etching as well as growth, though a step's values are a lone adatom's. Other atoms first have to leave theirs.", "simulation": "Our own mean-field rate equations, with 15 sites a nm² and nothing fitted to measurements, ran from the clean face for up to 100 cycles. Residues can go on building up for thousands, so even a growth that isn't marked as still changing may later fall, or stop. By-products never return, one with a metal, Si or B but no C or H leaves no faster than its vapour pressure in that functional allows (where it isn't also a reactant, and the calculated solids and 100 Pa of O2 can make it up; RPBE's is often many powers of ten above the others', and can give false etching), and the face keeps its structure. In a cycle, residues stay on top and block the face, and a solid that their chemical potentials favour is only noted. The precursor was also run by itself, on the steps that all its cycles on this face share, and once more with its metal's carbides, nitrides, oxides and phosphides free to grow and one atomic layer of the film within reach. Any carbon of its own can also become graphite, with no barrier, in a third such run, and in no other. In those three its own O, and its N except on a nitride, are crowded as its other fragments are. No other solid has a surface of its own, so the model can miss the growth of an oxide that ends a real window. The cycles ended sooner only where they repeated exactly, or were very slow to integrate. Any others are marked as still changing if their deposit varied by over 5% plus 0.005 atoms a nm² in the last 30, unless they swing. A swing's mean can depend on the time steps. The metal and each calculated compound of the film's two elements can grow, with no barrier to nucleation or to mixing, though a bare metal atom reaches a compound only through its pure solid, and one atomic layer of the earlier film can react in each cycle, or in the whole of a reactant's run by itself. Many windows rest on that depth. Si or B that nothing takes up stays adsorbed, so its dose limits itself by assumption. Bare foreign adatoms that are under 1e-20 a site name no solid, unless the face also holds islands of them, or bare carbon chains.", "crowding": "A fragment's binding weakens as in DFT's layers of it, or of one with the same two or more atoms other than H, and steeply beyond the densest, which a small cell can make too sharp for a large ligand. Any other, and NH3, is raised by the layer's spreading pressure times its van der Waals footprint, and if it's volatile by at most its binding. Any attraction in DFT's layers is left out, unless single atoms gather into islands. A gas with a calculated vapour pressure counts as volatile above 1e-4 Pa, a sharp switch that can itself start or stop the growth. Only this cycle's own layers lend their curves, so another cycle on this face may crowd the same fragment differently. A molecule that may lie on top of the layer takes almost no room, so one that evaporates slowly can pile up past a layer. A metal complex's saddle is raised as its reactants are, and any other by the mean of its two sides. There are no hydrogen bonds between unlike species, so NH3 and H2O are hindered too much. In 5678 of our rev-vdW-DF2 calculations of a fragment or a saddle in a layer of another, made after this rule was chosen, the mean rise was 0.52 eV, and 0.80 eV by this rule, whose mean error was 0.50 eV (77% of the rises' mean size). 40% of those layers were of O, CO, Cl or F, and 75% on pure metals. A full layer can jam, since a step's products need their whole size in it, which can give a false lack of growth. Growth can be very sensitive to those sizes: making one residue 7% smaller cut one cycle's a hundredfold, and giving fragments that differ only in H their own sizes, in place of one, moved some onsets by over 200 K, in several functionals alike. The model also assumes that H crowds only H, that bare metal atoms crowd only each other, that a co-reactant's own O, N, halogen, Si, B, Al or Zn species crowd only each other (but for O beside a halide or oxide precursor), and that all the rest crowd each other. In DFT's layers those groups do crowd each other. The assumption stands in for a real layer's defects and for reactions on top of it, so the groups' amounts can add up to more than a real face holds. One further run has a single group. Where a layer was calculated in two cells, and its lone fragment binds more strongly in the wider one than in the narrower, that gain is left out, as is any smaller repulsion."}, "checks_against_measurements": ["This model missed our pass mark against published processes (70% of each outcome right, and temperatures within 50 K, better than guessing their median and 75% in order). So did an earlier version, whose cases guided its changes. It ran at its own doses, on flat faces, and is fitted to no case, but wasn't built blind to any. Growth counted, self-limited or not, at any temperature that the paper tried, unless one foreign solid stayed favoured. The figures are rev-vdW-DF2's. Its new cases are too few for a pass. Of 6 processes that grew the metal, it grew it in 3, but all of those are just old cases with one more dose. In 6 that grew an oxide or a nitride, it grew no metal, but nothing else either. For 7 precursors, its temperatures of decomposition were a mean 219 K from the published ones (42% of the absolute temperature; +162 K with its sign), or 120 K (23%; +40 K) if their carbon can become graphite, against 85 K for guessing their median. Many of the published ones are only upper bounds, and one is disputed. On the old cases, which are no test of the changes, it grew the metal in 19 of the 24 that did (RPBE in 4, and rev-vdW-DF2 in 2 if every adsorbate crowds every other), and wrongly in 3 of the 11 that didn't. It was off by 78 K (16%; +58 K) in 18 lowest reported temperatures of growth, against 47 K for guessing, and by 267 K (50%; +255 K) in 8 of decomposition, or 126 K (24%; +37 K) with graphite, against 86 K. Temperatures outside 50 to 650 °C count as those ends, and without graphite 9 of the 15 precursors didn't decompose below 650 °C. Most of the processes that grew the metal burn the ligands of Ru, Rh or Ir, and none confirms the model's growth from a chloride, or of a silicide or an aluminide.", "Against the tabulated enthalpies of 26 whole reactions of 12 precursors (halides, carbonyls and RuO₄), for each molecule of precursor, the mean absolute error was 1.57 eV (47% of the mean size) in rev-vdW-DF2, 1.59 (47%) in r²SCAN+rVV10, 1.94 (57%) in optB88-vdW and 1.76 (52%) in RPBE. Every one was too far uphill in every method, so the methods' spread doesn't show this error. VASP repeated three of them in all but RPBE, and was a further 0.05 to 0.36 eV uphill (2% to 13% of the error). In rev-vdW-DF2, 93 differences between them of over 0.3 eV (5.1 on average) were 15% off, and 95% had the right sign. So rev-vdW-DF2 missed our pass mark (0.5 eV and 15%). For 3 that burn two precursors' ligands, the mean absolute error was 5.53 eV (8.9% of the mean size) in rev-vdW-DF2, 4.46 (7.1%) in r²SCAN+rVV10, 5.67 (9.1%) in optB88-vdW and 4.88 (7.8%) in RPBE. So rev-vdW-DF2 missed our pass mark (the same).", "Against 15 barriers of small molecules on Ru, Rh, Ir and NiAl, derived from measurements (three are those of functionals that match molecular beams, one of them RPBE), the mean absolute error was 0.41 eV (46% of the mean size) in rev-vdW-DF2, 0.50 (55%) in r²SCAN+rVV10, 0.35 (39%) in optB88-vdW and 0.16 (18%) in RPBE. On average rev-vdW-DF2 put the 7 from the gas 0.56 eV (77%) too low, the 5 splittings on the surface 0.29 eV (31%) too low and the 3 recombinations 0.28 eV (22%) too high. In rev-vdW-DF2, 29 differences between them of over 0.2 eV (0.87 on average) were 58% off, and 86% had the right sign. So rev-vdW-DF2 missed our pass mark (0.2 eV and 25%, with differences under 50% off and 85% right in sign). RPBE met it. Trends between faces are barely tested. No measured case had a halogen, a precursor or a large ligand, or was on Mo or a silicide.", "Against 9 binding energies of H, O and small molecules on Ru, Rh and Ir, derived from measurements, the mean absolute error was 0.33 eV (29% of the mean size) in rev-vdW-DF2, 0.49 (43%) in r²SCAN+rVV10, 0.33 (29%) in optB88-vdW and 0.29 (25%) in RPBE. In rev-vdW-DF2, all of them were too strong. RPBE's error is mostly that of NH₃ and two alkanes, which it binds too weakly or not at all. In rev-vdW-DF2, 7 differences between them of over 0.2 eV (0.61 on average) were 25% off, and 100% had the right sign. So rev-vdW-DF2 missed our pass mark (0.2 eV and 25%, with differences under 50% off and 85% right in sign). Trends between faces are barely tested. No measured case had a halogen, a precursor or a large ligand, or was on Mo or a compound."], "this_network": {"fragments": 85, "steps": {"with a saddle": 122, "with no saddle on their lowest proposed path": 2, "with an estimated top": 4, "dropped, since a fragment of theirs falls apart by itself": 1, "left out for want of a value": 1}, "layers": 18, "left_out": ["Co(tmeda)Cl2* + H* → Co(tmeda)Cl* + HCl*"]}, "how_steps_are_given": "Each functional's list is the reaction energy and the barrier (electronic, in eV), and log10 of the rate constant per second at 200, 300 and 400 °C. All are for the bare face, and count from reactants that lie apart, so crowding changes them. A rate is the constant times each reactant's coverage, and a landing's is for one site at its dose's pressure. The bonds and the prefactor are rev-vdW-DF2's, and the prefactor goes with the electronic barrier at 300 °C. The lists of fastest steps rank only scissions, chosen transfers and desorption, and not additions or most other reverse steps, which may be faster.", "cycle": {"simulation": "rev-vdW-DF2's at 300 °C", "outcome": "self-limited growth; a dose converts or removes nearly all of the main solid within reach, so the amounts may depend on that assumed depth", "its last cycle's balance for each Co atom, to two figures, without traces but with side reactions, which an endless supply of gas can make huge": "Co(tmeda)Cl2(g) + 4.4 SiH3Cl(g) → CoSi2(s) + 0.91 tmeda(g) + 0.13 HN(CH3)2(g) + 0.056 CH3NCH2(g) + 2.4 SiCl2(g) + 0.09 C2H2(g) + 5.9 H2(g) + 1.6 HCl(g)", "route": "One closed route along that cycle's net flows, for one unit of CoSi2. Others run beside it, so its net reaction needn't be the balance.", "net": {"reaction": "Co(tmeda)Cl2(g) + 6 SiH3Cl(g) → CoSi2(s) + tmeda(g) + 4 SiCl2(g) + 9 H2(g)", "electronic energy, and free energy at 200, 300 and 400 °C with each gas at 1 bar, in eV": {"rev-vdW-DF2": [2.54, -2.03, -2.86, -3.71], "r²SCAN+rVV10": [4.94, 0.36, -0.47, -1.31], "optB88-vdW": [3.13, -1.44, -2.28, -3.12], "RPBE": [3.0, -1.57, -2.4, -3.25]}, "agreement": "The functionals agree on the sign at 300 °C, where they differ by up to 2.39 eV, or 119% of its mean size.", "by_other_methods": {"about": "Enthalpy at 298 K, partly from measurement. The gases and the solid's free atoms are in each method, in Gaussians, with rev-vdW-DF2's vibrations. The atoms condense by their elements' measured enthalpies of sublimation (CRC Handbook, 2000), and a compound forms from its elements in rev-vdW-DF2. It has no spin–orbit coupling, whose lowering of a heavy atom would put deposition further downhill. No rate or simulation uses it. Against the tabulated enthalpies of 12 reductions of gaseous halides and oxides by H₂, the mean absolute error was 0.46 eV (20% of the mean size) in ωB97M-V, 0.55 (23%) in ωB97M(2) and 0.35 (15%) in CCSD(T). So ωB97M-V missed our pass mark (0.5 eV and 15%). On the 26 reactions by which the slabs' methods were checked, the mean absolute error was 0.72 eV (21% of the mean size) in ωB97M-V, 0.85 (25%) in ωB97M(2) and 0.32 (9.4%) in CCSD(T). On the 3 that burn ligands, the mean absolute error was 1.68 eV (2.7% of the mean size) in ωB97M-V, 1.68 (2.7%) in ωB97M(2) and 0.32 (2.1%) in CCSD(T) (on the 1 that gave a value). No scored case had Rh or Ir. The double hybrid ωB97M(2) can break down on Ni and Co complexes: it gives 4.0 eV for Ni(CO)4 → Ni + 4 CO, over twice CCSD(T)'s 1.9. No scored case had Co.", "enthalpy_at_25_°C_eV": {"ωB97M-V": 3.61, "ωB97M(2)": 4.1}}}, "doses": [{"dose": "Co(tmeda)Cl2", "sum": "Co(tmeda)Cl2(g) + 2 Si* → CoSi(s) + tmeda(g) + SiCl2(g)", "steps": [{"step": "Co(tmeda)Cl2(g) → Co(tmeda)Cl2*", "rev-vdW-DF2": [-2.35, 0.0, 3.7, 3.7, 3.6], "r²SCAN+rVV10": [-2.3, 0.0, 3.7, 3.7, 3.6], "optB88-vdW": [-2.35, 0.0, 3.7, 3.7, 3.6], "RPBE": [-0.3, 0.0, -0.2, -0.5, -0.7]}, {"step": "Co(tmeda)Cl2* → Co(tmeda)Cl* + Cl*", "rev-vdW-DF2": [-0.58, 0.09, 11.7, 11.8, 12.0], "r²SCAN+rVV10": [-0.11, 0.07, 11.9, 12.0, 12.1], "optB88-vdW": [-0.38, 0.1, 11.6, 11.8, 11.9], "RPBE": [-0.42, 0.07, 11.9, 12.0, 12.1], "bonds_at_the_saddle": "Co–Cl 3.03 Å", "log10_prefactor": 12.6}, {"step": "Co(tmeda)Cl* → Co(tmeda)* + Cl*", "note": "Its lowest proposed path had no saddle. Any further barrier is the height of a pose on that path over the lowest one.", "rev-vdW-DF2": [-0.38, 0.1, 12.3, 12.6, 12.8], "r²SCAN+rVV10": [-0.41, 0.12, 12.1, 12.4, 12.7], "optB88-vdW": [-0.35, 0.13, 12.0, 12.3, 12.6], "RPBE": [-0.45, 0.16, 11.7, 12.1, 12.4], "log10_prefactor": 13.5}, {"step": "Co(tmeda)* → Co* + tmeda*", "rev-vdW-DF2": [0.13, 0.61, 6.6, 7.7, 8.5], "r²SCAN+rVV10": [-0.07, 0.47, 8.1, 9.0, 9.6], "optB88-vdW": [0.16, 0.6, 6.7, 7.8, 8.6], "RPBE": [0.24, 0.51, 7.7, 8.6, 9.3], "bonds_at_the_saddle": "Co–N 2.97 Å", "log10_prefactor": 13.1}, {"step": "tmeda* → tmeda(g)", "rev-vdW-DF2": [1.64, 1.64, 2.9, 5.7, 7.6], "r²SCAN+rVV10": [1.88, 1.88, 0.4, 3.6, 5.9], "optB88-vdW": [1.7, 1.7, 2.4, 5.2, 7.2], "RPBE": [-0.05, 0.0, 13.0, 13.1, 13.1], "log10_prefactor": 20.2}, {"step": "Co* → Co(s)", "reaction_energy_eV": {"rev-vdW-DF2": 0.24, "r²SCAN+rVV10": 0.29, "optB88-vdW": 0.21, "RPBE": 0.38}}, {"step": "1/2 Co(s) + Si* → 1/2 CoSi2(s)", "times": "2", "reaction_energy_eV": {"rev-vdW-DF2": -0.63, "r²SCAN+rVV10": -0.51, "optB88-vdW": -0.66, "RPBE": -0.47}}, {"step": "CoSi2(s) → CoSi(s) + Si*", "reaction_energy_eV": {"rev-vdW-DF2": 0.13, "r²SCAN+rVV10": 0.12, "optB88-vdW": 0.24, "RPBE": -0.01}}, {"step": "Cl* + Si* → SiCl*", "rev-vdW-DF2": [-0.26, 0.39, 8.7, 9.4, 10.0], "r²SCAN+rVV10": [-0.38, 0.58, 6.6, 7.7, 8.5], "optB88-vdW": [-0.25, 0.28, 9.9, 10.4, 10.8], "RPBE": [-0.49, 0.44, 8.1, 9.0, 9.5], "bonds_at_the_saddle": "Si–Cl 3.12 Å", "log10_prefactor": 12.8}, {"step": "SiCl* + Cl* → SiCl2*", "rev-vdW-DF2": [-0.04, 0.68, 6.0, 7.2, 8.1], "r²SCAN+rVV10": [0.22, 1.02, 2.3, 4.2, 5.5], "optB88-vdW": [-0.2, 0.53, 7.6, 8.5, 9.2], "RPBE": [0.05, 0.82, 4.5, 6.0, 7.1], "bonds_at_the_saddle": "Si–Cl 2.74 Å", "log10_prefactor": 13.2}, {"step": "SiCl2* → SiCl2(g)", "rev-vdW-DF2": [2.25, 2.25, -6.1, -2.1, 0.6], "r²SCAN+rVV10": [2.75, 2.75, -11.4, -6.5, -3.1], "optB88-vdW": [2.19, 2.19, -5.4, -1.5, 1.1], "RPBE": [1.6, 1.6, 0.9, 3.6, 5.5], "log10_prefactor": 17.7}]}, {"dose": "SiH3Cl", "sum": "CoSi(s) + 6 SiH3Cl(g) → CoSi2(s) + 3 SiCl2(g) + 9 H2(g) + 2 Si*", "steps": [{"step": "SiH3Cl(g) → SiH3Cl*", "times": "6", "rev-vdW-DF2": [-0.29, 0.0, 5.0, 5.0, 4.9], "r²SCAN+rVV10": [-0.29, 0.0, 5.0, 5.0, 4.9], "optB88-vdW": [-0.36, 0.0, 5.0, 5.0, 4.9], "RPBE": [0.14, 0.14, 1.0, 1.5, 1.9]}, {"step": "SiH3Cl* → SiH2Cl* + H*", "times": "6", "note": "Its top is the highest of several saddles.", "rev-vdW-DF2": [-1.05, 0.33, 9.4, 10.0, 10.4], "r²SCAN+rVV10": [-1.31, 0.24, 10.4, 10.8, 11.1], "optB88-vdW": [-0.88, 0.39, 8.8, 9.5, 10.0], "RPBE": [-0.82, 0.4, 8.7, 9.4, 9.9], "bonds_at_the_saddle": "Si–H 1.53 Å", "log10_prefactor": 12.9}, {"step": "SiH2Cl* → SiHCl* + H*", "times": "6", "rev-vdW-DF2": [-0.31, 0.2, 10.9, 11.2, 11.5], "r²SCAN+rVV10": [-0.51, 0.07, 12.3, 12.4, 12.5], "optB88-vdW": [-0.22, 0.26, 10.3, 10.7, 11.0], "RPBE": [-0.35, 0.18, 11.1, 11.4, 11.6], "bonds_at_the_saddle": "Si–H 2.10 Å", "log10_prefactor": 13.0}, {"step": "SiHCl* → SiCl* + H*", "times": "3", "rev-vdW-DF2": [-0.13, 0.88, 4.6, 6.2, 7.2], "r²SCAN+rVV10": [-0.38, 0.92, 4.3, 5.9, 7.0], "optB88-vdW": [0.04, 0.96, 3.9, 5.5, 6.7], "RPBE": [-0.29, 0.88, 4.7, 6.2, 7.3], "bonds_at_the_saddle": "Si–H 1.97 Å", "log10_prefactor": 13.9}, {"step": "SiCl* → Cl* + Si*", "times": "3", "rev-vdW-DF2": [0.26, 0.64, 6.3, 7.5, 8.3], "r²SCAN+rVV10": [0.38, 0.96, 2.9, 4.7, 6.0], "optB88-vdW": [0.25, 0.52, 7.6, 8.6, 9.2], "RPBE": [0.49, 0.93, 3.3, 5.0, 6.2], "bonds_at_the_saddle": "Si–Cl 3.12 Å", "log10_prefactor": 13.2}, {"step": "SiHCl* + Cl* → SiHCl2*", "times": "3", "rev-vdW-DF2": [0.01, 0.23, 10.1, 10.5, 10.8], "r²SCAN+rVV10": [0.2, 0.37, 8.5, 9.2, 9.7], "optB88-vdW": [-0.07, 0.18, 10.6, 10.9, 11.2], "RPBE": [-0.02, 0.22, 10.1, 10.6, 10.9], "bonds_at_the_saddle": "Cl–Si 2.71 Å", "log10_prefactor": 12.5}, {"step": "SiHCl2* → SiCl2* + H*", "times": "3", "rev-vdW-DF2": [-0.17, 0.35, 9.0, 9.6, 10.1], "r²SCAN+rVV10": [-0.36, 0.23, 10.3, 10.7, 10.9], "optB88-vdW": [-0.09, 0.4, 8.5, 9.2, 9.7], "RPBE": [-0.21, 0.33, 9.2, 9.8, 10.2], "bonds_at_the_saddle": "Si–H 2.43 Å", "log10_prefactor": 12.7}, {"step": "SiCl2* → SiCl2(g)", "times": "3", "values": "as above"}, {"step": "CoSi(s) + Si* → CoSi2(s)", "reaction_energy_eV": {"rev-vdW-DF2": -0.13, "r²SCAN+rVV10": -0.12, "optB88-vdW": -0.24, "RPBE": 0.01}}, {"step": "2 H* → H2*", "times": "9", "rev-vdW-DF2": [0.66, 1.22, 1.5, 3.9, 5.5], "r²SCAN+rVV10": [0.96, 1.37, -0.1, 2.6, 4.4], "optB88-vdW": [0.55, 1.17, 2.0, 4.3, 5.9], "RPBE": [0.55, 1.21, 1.6, 3.9, 5.6], "bonds_at_the_saddle": "H–H 0.77 Å", "log10_prefactor": 14.6}, {"step": "H2* → H2(g)", "times": "9", "rev-vdW-DF2": [0.05, 0.05, 11.2, 11.2, 11.1], "r²SCAN+rVV10": [0.04, 0.04, 11.3, 11.3, 11.2], "optB88-vdW": [0.06, 0.06, 11.1, 11.1, 11.0], "RPBE": [-0.01, 0.0, 11.9, 11.7, 11.6], "log10_prefactor": 11.6}]}]}, "competing_reactions": {"fastest_steps_of_each_reactant_and_ligand": {"Co(tmeda)Cl2*": [{"step": "Co(tmeda)Cl2* + Si* → Co(tmeda)Cl* + SiCl*", "rev-vdW-DF2": [-0.83, 0.0, 12.5, 12.2, 12.1], "r²SCAN+rVV10": [-0.49, 0.47, 5.9, 6.8, 7.4], "optB88-vdW": [-0.63, 0.0, 11.8, 11.7, 11.6], "RPBE": [-0.9, 0.09, 9.9, 10.1, 10.2], "bonds_at_the_saddle": "Co–Cl 2.36 Å, Cl–Si 2.70 Å", "log10_prefactor": 12.2}, {"step": "Co(tmeda)Cl2* → Co(tmeda)Cl* + Cl*", "values": "as above"}, {"step": "Co(tmeda)Cl2* + SiH3* → Co(tmeda)Cl* + SiH3Cl*", "note": "Its top isn't a converged saddle, but is held where a learned potential's was.", "rev-vdW-DF2": [0.2, 0.38, 7.8, 8.4, 8.9], "r²SCAN+rVV10": [0.92, 0.92, 3.5, 5.3, 6.7], "optB88-vdW": [0.23, 0.38, 7.8, 8.4, 8.9], "RPBE": [0.05, 0.45, 7.0, 7.8, 8.3], "log10_prefactor": 11.7}, {"step": "Co(tmeda)Cl2* → Co(tmeda)Cl2(g)", "rev-vdW-DF2": [2.35, 2.35, -5.0, -0.8, 2.1], "r²SCAN+rVV10": [2.3, 2.3, -4.4, -0.3, 2.5], "optB88-vdW": [2.35, 2.35, -5.0, -0.8, 2.1], "RPBE": [0.3, 0.3, 13.0, 13.1, 13.1], "log10_prefactor": 19.9}], "SiH3Cl*": [{"step": "SiH3Cl* → SiH3Cl(g)", "rev-vdW-DF2": [0.29, 0.29, 12.4, 12.7, 13.0], "r²SCAN+rVV10": [0.29, 0.29, 12.4, 12.7, 12.9], "optB88-vdW": [0.36, 0.36, 11.7, 12.1, 12.4], "RPBE": [-0.14, 0.0, 13.0, 13.1, 13.1], "log10_prefactor": 15.3}, {"step": "SiH3Cl* → SiH2Cl* + H*", "values": "as above"}, {"step": "SiH3Cl* → SiH3* + Cl*", "rev-vdW-DF2": [-0.78, 0.76, 4.1, 5.4, 6.4], "r²SCAN+rVV10": [-1.03, 0.8, 3.6, 5.1, 6.1], "optB88-vdW": [-0.62, 0.83, 3.3, 4.8, 5.8], "RPBE": [-0.46, 1.0, 1.5, 3.3, 4.6], "bonds_at_the_saddle": "Si–Cl 2.31 Å", "log10_prefactor": 12.1}], "tmeda*": [{"step": "tmeda* → tmeda(g)", "values": "as above"}, {"step": "tmeda* → CH3N(CH3)CH2CHN(CH3)CH3* + H*", "rev-vdW-DF2": [0.04, 1.13, 2.4, 4.3, 5.6], "r²SCAN+rVV10": [-0.22, 1.06, 3.3, 5.0, 6.2], "optB88-vdW": [0.16, 1.26, 1.0, 3.2, 4.6], "RPBE": [0.25, 1.21, 1.6, 3.6, 5.1], "bonds_at_the_saddle": "C–H 1.43 Å", "log10_prefactor": 14.3}, {"step": "tmeda* → CH3N(CH2)CH2CH2N(CH3)CH3* + H*", "rev-vdW-DF2": [0.26, 1.17, 1.5, 3.4, 4.7], "r²SCAN+rVV10": [0.09, 1.03, 2.9, 4.6, 5.7], "optB88-vdW": [0.38, 1.32, -0.1, 2.1, 3.6], "RPBE": [0.4, 1.37, -0.7, 1.6, 3.2], "bonds_at_the_saddle": "C–H 1.49 Å", "log10_prefactor": 13.6}]}, "the_precursor_alone": {"about": "One dose and purge of the precursor on the clean face at 400 °C, in rev-vdW-DF2's simulation.", "gases_given_off_less_taken_up_per_nm2": {"Co(tmeda)Cl2(g)": -10, "tmeda(g)": 9.0, "HCl(g)": 3.0, "SiCl2(g)": 3.0, "CH3NCH2(g)": 1.8, "HN(CH3)2(g)": 1.0}, "left_on_each_nm2": {"Cl*": 7.7, "Co*": 3.4, "SiCl3*": 0.87, "C2*": 0.19}, "one_of_its_routes": "Co(tmeda)Cl2(g) → Co* + tmeda(g) + 2 Cl*", "steps": [{"step": "Co(tmeda)Cl2(g) → Co(tmeda)Cl2*", "values": "as above"}, {"step": "Co(tmeda)Cl2* → Co(tmeda)Cl* + Cl*", "values": "as above"}, {"step": "Co(tmeda)Cl* → Co(tmeda)* + Cl*", "values": "as above"}, {"step": "Co(tmeda)* → Co* + tmeda*", "values": "as above"}, {"step": "tmeda* → tmeda(g)", "values": "as above"}]}, "by_thermodynamics": {"about": "Each reactant's most favourable overall reaction by itself or with the film, whatever its rate, among the calculated solids and this network's gases, by rev-vdW-DF2's free energy at 300 °C.", "Co(tmeda)Cl2": {"reaction": "9 CoSi2(s) + Co(tmeda)Cl2(g) → 1/2 Si3N4(s) + 10 CoSi(s) + 6 SiC(s) + 1/2 SiCl4(g) + 8 H2(g)", "electronic energy, and free energy at 200, 300 and 400 °C with each gas at 1 bar, in eV": {"rev-vdW-DF2": [-5.91, -11.36, -12.13, -12.9], "r²SCAN+rVV10": [-4.93, -10.39, -11.16, -11.93], "optB88-vdW": [-6.1, -11.55, -12.32, -13.1], "RPBE": [-3.7, -9.15, -9.92, -10.7]}, "agreement": "The functionals agree on the sign at 300 °C, where they differ by up to 2.40 eV, or 21% of its mean size."}, "SiH3Cl": {"reaction": "SiH3Cl(g) → 3/4 Si(s) + 1/4 SiCl4(g) + 3/2 H2(g)", "electronic energy, and free energy at 200, 300 and 400 °C with each gas at 1 bar, in eV": {"rev-vdW-DF2": [-0.21, -0.53, -0.59, -0.65], "r²SCAN+rVV10": [-0.18, -0.5, -0.56, -0.62], "optB88-vdW": [-0.17, -0.5, -0.56, -0.62], "RPBE": [-0.01, -0.33, -0.39, -0.45]}, "agreement": "The functionals agree on the sign at 300 °C, where they differ by up to 0.20 eV, or 38% of its mean size."}}, "decomposition_in_the_gas": {"method": "Single points in Gaussian bases in our DFT code, on PBE0-D3(BJ) structures, for the single steps that a search with the learned potential OrbMol-v2 found likeliest. Saddles have transition-state theory's rates, and bonds that break without one a ceiling, from rejoining at every collision. The rates are for 10 Pa of the vapour in 100 Pa of N2, and are forward ones alone, so less is lost where the products rejoin. Surfaces, chains and routes of several steps aren't counted, and can be far faster. Against 5 measured rates of silanes' and aluminium alkyls' eliminations at high pressure, the rates were off by a mean factor of 18.1 in ωB97M-V, 19.8 in PBE0-D3(BJ) and 86.0 in r²SCAN-D4. As free-energy barriers, in ωB97M-V, 8 differences between them of over 0.2 eV (0.68 on average) were 29% off, and 100% had the right sign. So ωB97M-V missed our pass mark (tenfold, with differences under 50% off and 85% right in sign). No transition metal's rate was checked, nor the slowing at low pressure. These rates aren't in the simulation.", "Co(tmeda)Cl2": {"fastest_at_400_°C": "Co(tmeda)Cl2 → CoCl2 + tmeda", "doubts": ["Some of these results are doubtful; see the notes after them."], "log10 of a ceiling on the calculated channels' forward rate per second at 200, 300 and 400 °C": {"ωB97M-V": [-4.8, -0.8, 2.1], "PBE0-D3(BJ)": [-4.5, -0.5, 2.3], "r²SCAN-D4": [-4.4, -0.4, 2.4], "ωB97M(2)": [-6.2, -1.9, 1.1], "CCSD(T)": [-8.2, -3.5, -0.3]}, "notes_on_the_results": {"doubts": ["ωB97M-V's energy of Co(tmeda)Cl2 → CoCl2 + tmeda is 30 kJ/mol below CCSD(T)'s 259 (both electronic), so the main value is unsure."]}}, "SiH3Cl": {"fastest_at_400_°C": "SiH3Cl → SiHCl + H2", "log10 of the calculated channels' forward rate per second at 200, 300 and 400 °C": {"ωB97M-V": [-16.1, -11.2, -7.7], "PBE0-D3(BJ)": [-14.9, -10.2, -6.9], "r²SCAN-D4": [-14.4, -9.8, -6.6], "ωB97M(2)": [-17.2, -12.1, -8.5], "CCSD(T)": [-16.5, -11.5, -8.0]}}}}, "simulated_growth": {"about": "Simulated every 25 °C. Growth is the metal's atoms a nm² in the last cycle, and counts from 0.15. It's unlimited, as in chemical vapour deposition, if it's over 30 or if a dose of the precursor by itself still deposits over a quarter as much after 200 to 1,900 s of it, on the shared steps, which lack any traps or routes that this cycle's add. That deposit may then still be changing, by tenfold or more. What one reactant deposits otherwise is named at about that share, and etching is a net loss of the metal. Such rates assume an endless supply of gas. Self-limited growth needn't be saturated, since the cycle may clear the residues that stop a reactant by itself. A window is where growth is self-limited, the metal's share of the deposit is within 9 at.% of the film's, the precursor doesn't go on depositing with its residues, and no foreign solid is named. One is named only if it's favoured at the end of every dose (in unlimited growth, of the precursor's), among the elements and the incomplete set of compounds, nearly all binary, that were calculated. The face also has to hold over one atom a nm² of each of its foreign elements, even if only in whole ligands, so a solid may be favoured within a window too. Of several, the one that gains most for each of its atoms is named, though another may be more stable. Wherever growth passed those tests as self-limited, up to five cycles were also run with the precursor's dose 100 times as long, and likewise with that of any co-reactant with Al or Zn. The precursor's part of a deposit is its metal, and that co-reactant's is all the rest. Unless that part was then under 4.5 atoms a nm², or under 7.5 times the usual growth, whole runs followed with the dose 10 and 100 times as long, and one that swings gives its mean. A rise from one length to the next is steep if each usual dose's length adds over 0.15 atoms a nm², and over a quarter of the usual growth. Growth doesn't count as self-limited where that part passes 45 atoms a nm² (80 for the precursor on a metal, with a co-reactant of Si or B, or with one of Al or Zn where the precursor alone deposits under 0.15) with or after a steep rise, even if it then levels off. Where the hundredfold dose gave under 45, but over 13.5 and over 22.5 times the usual growth, a dose 1,000 times as long was run too, which counts only if its own rise is steep. All those runs start from the clean face, which a longer dose can poison sooner, so a rise can be missed. The amounts are given up to 400 °C, and not for the further runs. All four functionals put every checked deposition from a halide, a carbonyl or RuO4 too far uphill, by about half of its enthalpy's mean size, so a lack of growth, or etching, may be false even where they agree.", "doubt": "Any metal from the precursor by itself grows at this compound face's rates, though it would soon cover the face, so such growth may be false. As the precursor lands, a ligand already lets go of much of its hold on the metal, so its binding includes that, and its first barriers aren't those of the whole molecule. Whether a search finds such a form is partly chance, and can make similar precursors' binding differ by over 2 eV. The precursor's carbon has no sink in the model's main runs, so any that stays shuts the face, and limits the growth by assumption. A lack of deposition by the precursor alone, or a window's upper end, is therefore no sign that it's stable. In the other limit, if its carbon can also become graphite with no barrier, which may be too easy, the precursor alone first goes on depositing at 450 °C in rev-vdW-DF2. Only bare C atoms and chains become graphite, so any other fragments can jam the face, and delay that by over 100 K. In rev-vdW-DF2 at 200 to 400 °C a dose converts or removes nearly all of the main solid in the one layer within reach, so with a deeper reach it might go on. Near or below the simulated amounts of Cl*, DFT's layers rebuild the face or react, so their saturation is unsure, and a real face may go on reacting.", "rev-vdW-DF2": {"outcomes": {"50 to 100 °C": "no growth of CoSi2", "125 to 175 °C": "self-limited growth, off the film's composition", "200 to 500 °C": "self-limited growth; a dose converts or removes nearly all of the main solid within reach, so the amounts may depend on that assumed depth", "525 to 650 °C": "unlimited growth, with solid C favoured; a dose converts or removes nearly all of the main solid within reach, so the amounts may depend on that assumed depth"}, "°C": [100, 150, 200, 250, 300, 350, 400], "Co in a cycle": [0.036, 0.65, 4.3, 11, 14, 16, 20], "Si in a cycle": [0.036, 0.66, 6.2, 22, 28, 31, 41], "Co from the precursor alone, with no sink for its carbon": [0.0061, 0, 0, 0, 0, 0.0078, 0.011], "Co from the precursor alone, if its residues can form solids, and its carbon graphite, with no barrier": [0.0061, 0, 0, 0, 0, 0.018, 0.016], "C left in broken ligands by its first dose": [0.44, 0.33, 0, 0, 0.0089, 0.11], "at_100_°C_where_the_cycles_give_no_growth": {"left_on_each_nm2": {"Cl*": 8.1, "H*": 2.7}, "most_limiting_step": "SiH3Cl* → SiH2Cl* + H*, in the dose and purge of SiH3Cl. Its barrier on the bare face is 0.33 eV. Made ten times faster both ways, it raises the growth a few cycles later from 0.036 to 0.12, the most of 11 tried that pile up no residue. Over the last 20 of 200 more cycles the mean growth is 0.13 with that haste, and 0.036 without."}}, "r²SCAN+rVV10": {"outcomes": {"50 to 225 °C": "no growth of CoSi2", "375 to 525 °C": "self-limited growth; a dose converts or removes nearly all of the main solid within reach, so the amounts may depend on that assumed depth", "625 °C": "unlimited growth"}, "°C": [100, 150, 200, 250, 300, 350, 400], "Co in a cycle": [0, 0, 0.057, 0.34, 1.4, 5.3, 9.6], "Si in a cycle": [0, 0.06, 0.11, 0.68, 2.9, 11, 19], "Co from the precursor alone, with no sink for its carbon": [0, 0, 0, 0, 0, -0.0074, 0.0074], "Co from the precursor alone, if its residues can form solids, and its carbon graphite, with no barrier": [0, 0, 0, 0, 0, -0.0074, 0.0083], "C left in broken ligands by its first dose": [0.013, 0.051, 0.26, 0.73, 0.083, 0, 0.011], "at_225_°C_where_the_cycles_give_no_growth": {"left_on_each_nm2": {"Cl*": 8.1, "SiCl*": 7.8, "Si*": 0.58, "H*": 0.2}, "most_limiting_step": "SiH3Cl* → SiH2Cl* + H*, in the dose and purge of SiH3Cl. Its barrier on the bare face is 0.24 eV. Made ten times faster both ways, it raises the growth a few cycles later from 0.15 to 0.55, the most of 10 tried that pile up no residue. Over the last 20 of 200 more cycles the mean growth is 0.56 with that haste, and 0.15 without."}}, "optB88-vdW": {"outcomes": {"50 to 100 °C": "no growth of CoSi2", "125 to 150 °C": "self-limited growth, off the film's composition", "175 to 450 °C": "self-limited growth; a dose converts or removes nearly all of the main solid within reach, so the amounts may depend on that assumed depth", "475 to 500 °C": "unlimited growth; a dose converts or removes nearly all of the main solid within reach, so the amounts may depend on that assumed depth", "525 to 650 °C": "unlimited growth, with solid C favoured; a dose converts or removes nearly all of the main solid within reach, so the amounts may depend on that assumed depth"}, "°C": [100, 150, 200, 250, 300, 350, 400], "Co in a cycle": [0.051, 0.87, 6.4, 12, 15, 20, 22], "Si in a cycle": [0.052, 1.0, 13, 25, 30, 41, 43], "Co from the precursor alone, with no sink for its carbon": [0, 0, 0, 0, 0.019, 0.006, 0], "Co from the precursor alone, if its residues can form solids, and its carbon graphite, with no barrier": [0, 0, 0, 0, 0.019, 0, 0], "C left in broken ligands by its first dose": [0, 0, 0, 0, 0, 0.013, 0.062], "at_100_°C_where_the_cycles_give_no_growth": {"left_on_each_nm2": {"Cl*": 8.1, "SiCl3*": 3.2, "H*": 2.3, "SiCl2*": 0.1}, "most_limiting_step": "SiH3Cl* → SiH2Cl* + H*, in the dose and purge of SiH3Cl. Its barrier on the bare face is 0.39 eV. Made ten times faster both ways, it raises the growth a few cycles later from 0.051 to 0.17, the most of 9 tried that pile up no residue. Over the last 20 of 200 more cycles the mean growth is 0.17 with that haste, and 0.051 without."}}, "RPBE": {"outcomes": {"50 to 200 °C": "no growth of CoSi2", "225 to 450 °C": "self-limited growth, off the film's composition", "475 to 650 °C": "self-limited growth"}, "°C": [100, 150, 200, 250, 300, 350, 400], "Co in a cycle": [0, 0.013, 0.073, 0.29, 0.51, 0.6, 0.52], "Si in a cycle": [0, 0.013, 0.073, 0.29, 0.51, 0.6, 0.52], "Co from the precursor alone, with no sink for its carbon": [0, 0, -0.0066, -0.014, 0, 0.017, -0.006], "Co from the precursor alone, if its residues can form solids, and its carbon graphite, with no barrier": [0, 0, -0.0066, -0.014, 0, 0.017, -0.0057], "C left in broken ligands by its first dose": [0, 0, 0, 0, 0, 0, 0], "at_200_°C_where_the_cycles_give_no_growth": {"most_limiting_step": "SiH3Cl* → SiH2Cl* + H*, in the dose and purge of SiH3Cl. Its barrier on the bare face is 0.40 eV. Made ten times faster both ways, it raises the growth a few cycles later from 0.073 to 0.29, the most of 12 tried that pile up no residue. Over the last 20 of 200 more cycles the mean growth is 0.29 with that haste, and 0.075 without."}}, "rev-vdW-DF2, if every adsorbate crowds every other": {"50 to 175 °C": "no growth of CoSi2", "200 to 250 °C": "self-limited growth, off the film's composition", "275 to 325 °C": "self-limited growth; a dose converts or removes nearly all of the main solid within reach, so the amounts may depend on that assumed depth", "350 to 650 °C": "no growth of CoSi2"}, "rev-vdW-DF2, if a metal atom can join or leave the film with one halogen, as at a kink": {"50 to 100 °C": "no growth of CoSi2", "125 to 175 °C": "self-limited growth, off the film's composition", "200 to 500 °C": "self-limited growth; a dose converts or removes nearly all of the main solid within reach, so the amounts may depend on that assumed depth", "525 to 650 °C": "unlimited growth, with solid C favoured; a dose converts or removes nearly all of the main solid within reach, so the amounts may depend on that assumed depth"}}, "one_simulated_cycle": {"about": "Cycle 22 of rev-vdW-DF2's simulation at 300 °C, on each nm². Only the largest amounts are given.", "doses": [{"dose": "Co(tmeda)Cl2", "gases_given_off_less_taken_up": {"Co(tmeda)Cl2(g)": -14, "tmeda(g)": 13, "SiCl2(g)": 5.4, "HN(CH3)2(g)": 1.7, "C2H2(g)": 1.2, "CH3NCH2(g)": 0.77, "HCl(g)": 0.56}, "left_after_its_purge": {"Cl*": 8.1, "SiCl3*": 3.2, "Co*": 1.3}, "change_in_solids": {"CoSi(s)": 17, "CoSi2(s)": -5.0, "Co2Si(s)": 0.11}}, {"dose": "SiH3Cl", "gases_given_off_less_taken_up": {"H2(g)": 81, "SiH3Cl(g)": -61, "SiCl2(g)": 28, "HCl(g)": 21, "C2H2(g)": 0.01, "SiHCl3(g)": 0.0068}, "left_after_its_purge": {"Si*": 16, "Cl*": 1.5, "SiCl*": 0.062}, "change_in_solids": {"CoSi2(s)": 19, "CoSi(s)": -17, "Co2Si(s)": -0.11}}]}, "simulated_window_up_to_400_°C": {"rev-vdW-DF2": "200 to 400 °C", "r²SCAN+rVV10": "250 to 400 °C", "optB88-vdW": "175 to 400 °C", "RPBE": "none", "agreement": "The functionals disagree on whether there is one.", "rev-vdW-DF2, if every adsorbate crowds every other": "275 to 325 °C", "rev-vdW-DF2, if the steps whose tops weren't found have no barrier": "200 to 400 °C", "rev-vdW-DF2, if a metal atom can join or leave the film with one halogen, as at a kink": "200 to 400 °C", "what the precursor's own deposition leaves of each window if its carbon can also become graphite with no barrier": {"rev-vdW-DF2": "200 to 400 °C", "r²SCAN+rVV10": "250 to 400 °C", "optB88-vdW": "175 to 400 °C"}, "caveat": "Within rev-vdW-DF2's window, a long dose of the precursor by itself favours solid C. It might go on decomposing on that solid, which the model can't show, so a real window may end far lower.", "self-limited growth, without the window's other conditions": {"rev-vdW-DF2": "125 to 400 °C", "r²SCAN+rVV10": "250 to 400 °C", "optB88-vdW": "125 to 400 °C", "RPBE": "225 to 400 °C"}}}